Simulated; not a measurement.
{"material": "amorphous Ba₂Lu₂O₅ on GaN", "family": "amorphous insulators on GaN and silicon carbide", "design": {"channel": "GaN", "host": "Lu", "guest": "Ba", "share": 0.5, "nitrogen": 0}, "what": "one cell of amorphous Ba₂Lu₂O₅", "formula": "Ba20Lu20O50", "method": "Quenched from the melt with the learned potential PET-MAD, which also gave the vibrations, and relaxed with its cell in r²SCAN (our DFT code). The gap with vibrations is from one snapshot, so its difference from the gap at rest is noisy. A gap is at Γ. It passes over one filled level for every 20 anions, and up to as many empty ones that are spread over fewer than ten atoms. The optical permittivity is from r²SCAN in VASP.", "check_against_measurements": {"summary": "Barriers for holes were compared with 18 photoemission values from three groups, mostly of simple oxides on GaN. A change of insulator within one group's values was 0.63 eV off, against 1.03 eV for predicting no change, but among the metal oxides alone it was hardly better than predicting no change. Barriers for electrons failed the same check (1.6 eV off, no better than no change), and oxynitrides, the interface's own dipole and the other properties are unchecked.", "properties": {"barrier for holes": {"bar": "missed, with an error in a change of 0.63 eV, where 0.5 was allowed and predicting no change gives 1.03", "least_change_taken_as_resolved": "0.65 eV"}}, "failed": {"barrier for electrons": "an error in a change of 1.63 eV, against a bar of 0.50 and 1.60 for predicting no change"}}, "known_limit": "Against 12 measured cases on GaN and SiC, ten of this method's conduction edges were within about 0.8 eV, as often high as low. MgO's was about 3 eV too low, and that of an oxide of Al and Ti 1.5 eV too high. So a change in the barrier for electrons between insulators was no better than predicting none.", "caveats": ["By our own rule, a cell is partly crystallised if its cations' strongest Bragg peak is over half a perfect crystal's. Glassy ones have 0.15 to 0.4 of it, and some lie between.", "The hybrid's gaps of these glasses can miss those of real films by about 2 eV either way. Silica's is 9.9 eV against a measured 8.9 (Afanas'ev and Stesmans, 2000), and MgO's barriers on GaN are 2.3 eV for holes and 0.1 for electrons, against a measured 1.2 and 2.8 (Supardan and colleagues, 2019)."], "quench_ps": 13.8, "partly_crystallised": false, "density_g_cm3": 6.434, "optical_permittivity_zz": 3.362, "gap_ev": {"r2scan": 2.601, "hse06": 3.589, "dielectric_dependent_pbe0": 4.708, "dielectric_dependent_pbe0_with_vibrations": 4.504}, "cations": {"Ba": {"anions_around": 5.35, "median_bond_angstrom": 2.695}, "Lu": {"anions_around": 5.3, "median_bond_angstrom": 2.199}}, "largest_force_left_ev_angstrom": 0.024, "structure_from_learned_potential": {"lattice_angstrom": [[12.262, 0.0, 0.0], [0.0, 12.262, 0.0], [0.0, 0.0, 12.262]], "sites_fractional": [["O", 0.9966, 0.1367, 0.7114], ["O", 0.6733, 0.7172, 0.5959], ["Lu", 0.5119, 0.4488, 0.7245], ["Ba", 0.0782, 0.3041, 0.1602], ["O", 0.0974, 0.3163, 0.8648], ["Ba", 0.2104, 0.0373, 0.1523], ["Ba", 0.6117, 0.6647, 0.9516], ["Ba", 0.0286, 0.9048, 0.923], ["O", 0.8424, 0.8209, 0.0624], ["Lu", 0.8897, 0.6574, 0.9999], ["O", 0.3773, 0.7955, 0.6466], ["Lu", 0.5226, 0.7262, 0.6926], ["O", 0.8591, 0.323, 0.7707], ["Ba", 0.1608, 0.7479, 0.6979], ["Lu", 0.7498, 0.7562, 0.2024], ["Lu", 0.161, 0.2863, 0.4394], ["O", 0.8105, 0.6727, 0.8439], ["O", 0.4118, 0.3714, 0.8822], ["O", 0.716, 0.1074, 0.7535], ["Ba", 0.3468, 0.5154, 0.4511], ["Ba", 0.3838, 0.9668, 0.7658], ["O", 0.2917, 0.192, 0.0516], ["O", 0.8764, 0.9213, 0.7881], ["O", 0.405, 0.6002, 0.0639], ["O", 0.2185, 0.4399, 0.0203], ["Lu", 0.7077, 0.8298, 0.4492], ["O", 0.9126, 0.4812, 0.9572], ["O", 0.1761, 0.9463, 0.757], ["O", 0.1772, 0.307, 0.6283], ["Ba", 0.7136, 0.9489, 0.9096], ["O", 0.9968, 0.3376, 0.5041], ["O", 0.7528, 0.4042, 0.4121], ["O", 0.8953, 0.261, 0.2478], ["O", 0.2181, 0.5722, 0.8223], ["Lu", 0.0107, 0.3146, 0.6902], ["Lu", 0.3322, 0.1098, 0.4097], ["O", 0.7984, 0.1567, 0.5149], ["O", 0.1809, 0.4242, 0.3024], ["O", 0.0244, 0.4875, 0.7324], ["Lu", 0.4878, 0.625, 0.2078], ["Lu", 0.8293, 0.4952, 0.7961], ["O", 0.062, 0.6559, 0.0039], ["O", 0.0196, 0.0617, 0.0555], ["Lu", 0.7012, 0.5666, 0.5031], ["Ba", 0.7217, 0.3124, 0.6321], ["Lu", 0.357, 0.2531, 0.6341], ["O", 0.2892, 0.166, 0.7751], ["O", 0.771, 0.6045, 0.1136], ["Lu", 0.1977, 0.4785, 0.6791], ["Ba", 0.9143, 0.1997, 0.9214], ["Lu", 0.159, 0.0964, 0.6727], ["O", 0.3329, 0.9708, 0.3059], ["Ba", 0.5508, 0.3272, 0.4116], ["Ba", 0.3518, 0.8213, 0.4425], ["Ba", 0.5912, 0.0602, 0.5523], ["O", 0.3557, 0.6646, 0.3017], ["O", 0.3567, 0.4313, 0.6546], ["Ba", 0.2012, 0.6044, 0.1613], ["O", 0.2077, 0.1921, 0.2885], ["Ba", 0.354, 0.3295, 0.1914], ["Lu", 0.8476, 0.0507, 0.662], ["Lu", 0.8675, 0.2766, 0.414], ["Lu", 0.8261, 0.7778, 0.6921], ["Ba", 0.8491, 0.0538, 0.1792], ["Ba", 0.7446, 0.4279, 0.1942], ["Ba", 0.6071, 0.2442, 0.8888], ["O", 0.7434, 0.9062, 0.2938], ["O", 0.6625, 0.4406, 0.8247], ["O", 0.5015, 0.1411, 0.3577], ["Ba", 0.5384, 0.9693, 0.247], ["O", 0.5312, 0.4623, 0.2531], ["Lu", 0.3532, 0.5286, 0.9184], ["O", 0.5644, 0.8339, 0.8142], ["O", 0.3855, 0.0783, 0.5794], ["O", 0.8099, 0.5195, 0.6223], ["O", 0.1735, 0.12, 0.502], ["Ba", 0.9807, 0.5701, 0.5074], ["O", 0.7796, 0.9155, 0.5784], ["O", 0.9688, 0.7349, 0.6218], ["O", 0.5861, 0.7588, 0.1571], ["O", 0.7308, 0.1292, 0.0223], ["Lu", 0.2631, 0.2748, 0.9083], ["O", 0.5542, 0.5036, 0.5614], ["O", 0.5254, 0.2726, 0.6729], ["Lu", 0.0807, 0.494, 0.9098], ["O", 0.1852, 0.5869, 0.5526], ["O", 0.7464, 0.6752, 0.3684], ["O", 0.5483, 0.8846, 0.4394], ["O", 0.4745, 0.6011, 0.8055], ["O", 0.3402, 0.2935, 0.4563]]}, "structure_after_r2scan": {"lattice_angstrom": [[12.587, -0.08, 0.109], [-0.08, 12.376, 0.511], [0.109, 0.511, 11.696]], "sites_fractional": [["O", 0.992, 0.1396, 0.7221], ["O", 0.6876, 0.7022, 0.6022], ["Lu", 0.5194, 0.4532, 0.7163], ["Ba", 0.0818, 0.3025, 0.1533], ["O", 0.0925, 0.3152, 0.8794], ["Ba", 0.1933, 0.0382, 0.174], ["Ba", 0.6155, 0.6625, 0.9272], ["Ba", 0.0157, 0.9066, 0.9452], ["O", 0.8508, 0.8122, 0.0565], ["Lu", 0.8898, 0.6496, 0.9988], ["O", 0.3604, 0.8038, 0.659], ["Lu", 0.5212, 0.7515, 0.663], ["O", 0.8641, 0.3246, 0.7748], ["Ba", 0.1503, 0.7562, 0.7116], ["Lu", 0.7422, 0.7573, 0.1919], ["Lu", 0.1677, 0.2889, 0.4431], ["O", 0.8118, 0.6622, 0.8403], ["O", 0.4141, 0.3728, 0.9004], ["O", 0.7255, 0.1024, 0.7509], ["Ba", 0.3616, 0.5074, 0.4382], ["Ba", 0.3761, 0.9595, 0.7799], ["O", 0.2805, 0.1905, 0.0597], ["O", 0.874, 0.9142, 0.7893], ["O", 0.3993, 0.6112, 0.0454], ["O", 0.2178, 0.4416, 0.0186], ["Lu", 0.7046, 0.8237, 0.4528], ["O", 0.9116, 0.4754, 0.9676], ["O", 0.1698, 0.9447, 0.7859], ["O", 0.1827, 0.318, 0.6308], ["Ba", 0.7095, 0.9482, 0.9155], ["O", 0.0043, 0.3393, 0.4986], ["O", 0.7537, 0.4097, 0.3966], ["O", 0.8928, 0.273, 0.2344], ["O", 0.2183, 0.5742, 0.8132], ["Lu", 0.0157, 0.3202, 0.692], ["Lu", 0.337, 0.1082, 0.4232], ["O", 0.8007, 0.1622, 0.5041], ["O", 0.1903, 0.4255, 0.3], ["O", 0.0348, 0.4915, 0.7229], ["Lu", 0.4891, 0.6282, 0.1868], ["Lu", 0.826, 0.4891, 0.7963], ["O", 0.0599, 0.655, 0.9907], ["O", 0.0048, 0.0592, 0.0825], ["Lu", 0.711, 0.5596, 0.494], ["Ba", 0.7241, 0.2998, 0.6402], ["Lu", 0.3629, 0.2537, 0.6406], ["O", 0.287, 0.166, 0.7891], ["O", 0.7592, 0.6041, 0.1122], ["Lu", 0.2058, 0.4903, 0.6654], ["Ba", 0.9047, 0.1957, 0.9359], ["Lu", 0.1538, 0.0994, 0.7007], ["O", 0.3271, 0.9701, 0.3241], ["Ba", 0.5609, 0.3195, 0.4027], ["Ba", 0.3289, 0.7988, 0.4475], ["Ba", 0.5956, 0.0473, 0.5618], ["O", 0.3648, 0.6692, 0.2873], ["O", 0.3615, 0.4334, 0.6622], ["Ba", 0.2052, 0.6012, 0.1559], ["O", 0.2045, 0.1913, 0.2988], ["Ba", 0.3512, 0.3304, 0.189], ["Lu", 0.8541, 0.0496, 0.6574], ["Lu", 0.8725, 0.2931, 0.4076], ["Lu", 0.8306, 0.7795, 0.6889], ["Ba", 0.8348, 0.065, 0.2095], ["Ba", 0.7442, 0.4143, 0.158], ["Ba", 0.5855, 0.2414, 0.9049], ["O", 0.7156, 0.9048, 0.2827], ["O", 0.6631, 0.4354, 0.8307], ["O", 0.5035, 0.1322, 0.3541], ["Ba", 0.5229, 0.9644, 0.2457], ["O", 0.5214, 0.4617, 0.2401], ["Lu", 0.356, 0.5324, 0.9039], ["O", 0.5707, 0.848, 0.7881], ["O", 0.4034, 0.0863, 0.5943], ["O", 0.8204, 0.505, 0.6133], ["O", 0.1879, 0.1209, 0.5275], ["Ba", 0.9896, 0.5833, 0.5037], ["O", 0.7831, 0.919, 0.5675], ["O", 0.9707, 0.7413, 0.6141], ["O", 0.5867, 0.7657, 0.1284], ["O", 0.7155, 0.1238, 0.0363], ["Lu", 0.2604, 0.2822, 0.9105], ["O", 0.5616, 0.4915, 0.5405], ["O", 0.5259, 0.2755, 0.6886], ["Lu", 0.0798, 0.4935, 0.9063], ["O", 0.2001, 0.6095, 0.5321], ["O", 0.7595, 0.6846, 0.3661], ["O", 0.5413, 0.8501, 0.4835], ["O", 0.4809, 0.6062, 0.7831], ["O", 0.3488, 0.2921, 0.4518]]}, "run_times": ["r²SCAN and HSE06 on the channel's crystal in our DFT code (4 atoms): 11 s on 16 vCPUs (Intel Xeon).", "melt, quench and vibrations of the glass with PET-MAD, 6 runs (90 atoms): 1,459 to 2,701 s each on 4 vCPUs (AMD EPYC).", "r²SCAN relaxation of the glass in our DFT code, 6 runs (90 atoms): 147 to 677 s each on 16 vCPUs (AMD EPYC, Intel Xeon).", "levels of the glass in our DFT code, once with HSE06 and twice with dielectric-dependent PBE0, 6 runs (90 atoms): 462 to 1,016 s each on 16 vCPUs (AMD EPYC, Intel Xeon).", "melt and quench of the insulator on the channel with PET-MAD, 10 runs (276 atoms): 1,076 to 1,989 s each on 16 vCPUs (AMD EPYC).", "r²SCAN relaxation of the stack in our DFT code, 10 runs (366 atoms): 608 to 1,109 s each on 16 vCPUs (AMD EPYC, Intel Xeon)."]}